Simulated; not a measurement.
{"formula": "CaLu2O4", "space_group": "Pnma", "property": "band gap under pressure", "method": {"name": "r²SCAN, from cells of slightly less and more volume with the shape and atoms relaxed, at 0 K", "program": "dft", "known_error": "In our tests of r²SCAN on nine mostly stiff crystals without moments, the gap's dE/d ln V was on average 1.0 eV from the measured one and its dE/dP 7 meV per GPa, though a soft crystal's error per GPa can be many times that."}, "notes": ["The remaining notes are on the crystal's structure and ground state.", "The gap in r²SCAN is typically 20 to 30% too narrow, by our tests."], "values": {"gap_slope_with_pressure_meV_per_GPa": -20.1, "gap_slope_with_log_volume_eV": 2.45, "least_direct_gap_slope_with_log_volume_eV": 2.45, "hydrostatic_bulk_modulus_GPa": 122}, "structure": {"cell": {"a": 9.695, "b": 3.285, "c": 11.549}, "sites": [["Ca", "4c", 0.2454, 0.25, 0.1489], ["Lu", "4c", 0.0771, 0.25, 0.8895], ["Lu", "4c", 0.0783, 0.25, 0.3875], ["O", "4c", 0.0783, 0.25, 0.58], ["O", "4c", 0.2868, 0.25, 0.8186], ["O", "4c", 0.3686, 0.25, 0.5216], ["O", "4c", 0.4906, 0.25, 0.2857]], "relaxed_in": "r²SCAN", "starting_structure": "a measured one from the Crystallography Open Database"}, "ground_state": {"method": "r²SCAN", "program": "dft", "energy_above_hull_meV_per_atom": 32, "band_gap_eV": 4.04, "magnetic_order": "none"}, "notes_on_the_results": {"notes": ["With 2% less and more volume (steps of 0.02 in ln V), and the shape and atoms relaxed, the pressure changes by +2.47 and −2.42 GPa, which is a bulk modulus of 122 GPa. Each 1% of volume changes a by 0.52%, b by 0.18% and c by 0.31%.", "The r²SCAN gap changes by −50 meV when squeezed and by +48 meV when stretched, so dE/d ln V is 2.45 eV and dE/dP is −20.1 meV per GPa.", "The gap stays direct, so the least direct gap has nearly the same slope."]}, "run_times": {"this_property": ["r²SCAN relaxation in a fixed cell, 8 runs (28 atoms, 108 k-points): from 31 s (3 steps) to 2.9 min (7 steps) on 16 vCPUs, summing to 12 min.", "r²SCAN single point with band energies, 3 runs (28 atoms, 24 k-points, bands at 36 k-points): 13 to 34 s each on 16 vCPUs, summing to 78 s.", "Together these used 3.6 vCPU-hours."]}}